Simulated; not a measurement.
{"material": "amorphous Al₂Ti₂O₇ on 4H-SiC", "family": "amorphous insulators on GaN and silicon carbide", "design": {"channel": "4H-SiC", "host": "Ti", "guest": "Al", "share": 0.5, "nitrogen": 0}, "what": "one periodic stack of amorphous Al₂Ti₂O₇ and 4H-SiC(0001), with two interfaces", "formula": "Al20Ti20C120H24O82Si120", "method": "Quenched from the melt with the learned potential PET-MAD, and partly relaxed in r²SCAN with the channel's inner planes held. The barriers use this stack's line-up, HSE06 edges for the channel, and dielectric-dependent PBE0 edges for the vibrating glass. The channel is two mirrored halves, whose backs are capped with hydrogen and face each other across a gap.", "check_against_measurements": {"summary": "Barriers for holes were compared with 18 photoemission values from three groups, mostly of simple oxides on GaN. A change of insulator within one group's values was 0.63 eV off, against 1.03 eV for predicting no change, but among the metal oxides alone it was hardly better than predicting no change. Barriers for electrons failed the same check (1.6 eV off, no better than no change), and oxynitrides, the interface's own dipole and the other properties are unchecked.", "properties": {"barrier for holes": {"bar": "missed, with an error in a change of 0.63 eV, where 0.5 was allowed and predicting no change gives 1.03", "least_change_taken_as_resolved": "0.65 eV"}}, "failed": {"barrier for electrons": "an error in a change of 1.63 eV, against a bar of 0.50 and 1.60 for predicting no change"}}, "known_limit": "Against 12 measured cases on GaN and SiC, ten of this method's conduction edges were within about 0.8 eV, as often high as low. MgO's was about 3 eV too low, and that of an oxide of Al and Ti 1.5 eV too high. So a change in the barrier for electrons between insulators was no better than predicting none.", "caveats": ["By our own rule, a cell is partly crystallised if its cations' strongest Bragg peak is over half a perfect crystal's. Glassy ones have 0.15 to 0.4 of it, and some lie between.", "The hybrid's gaps of these glasses can miss those of real films by about 2 eV either way. Silica's is 9.9 eV against a measured 8.9 (Afanas'ev and Stesmans, 2000), and MgO's barriers on GaN are 2.3 eV for holes and 0.1 for electrons, against a measured 1.2 and 2.8 (Supardan and colleagues, 2019)."], "why_null": "On GaN, this method put the conduction edge about 3 eV too low for MgO, and 1.5 eV too high for an oxide of Al and Ti, so it gives no barrier for electrons for insulators like those.", "against_photoemission": "This very pair wasn't compared. In the check's Al₂O₃ on 4H-SiC, the insulator's conduction edge over the channel's valence edge is 0.82 eV below one group's measured value, and the barrier for holes is 0.71 eV above one group's measured value. In the check's Al₂Hf₂O₇ on 4H-SiC, the insulator's conduction edge over the channel's valence edge is 0.24 eV below one group's measured value, and the barrier for holes is 1.01 eV above one group's measured value. This design may miss by another amount.", "quench_ps": 13.8, "partly_crystallised": false, "strongest_bragg_peak_of_the_cations": 0.338, "barriers_ev": {"electrons": null, "holes": 2.284}, "r2scan_gap_at_one_k_point_ev": 1.458, "largest_force_left_ev_angstrom": 0.29, "structure_from_learned_potential": {"lattice_angstrom": [[9.228, 5.328, 0.0], [-9.228, 5.328, 0.0], [0.0, 0.0, 44.757]], "sites_fractional": [["Si", 0.9959, 0.4978, 0.6139], ["Si", 0.1611, 0.8392, 0.6142], ["Si", 0.9981, 0.0027, 0.612], ["Si", 0.1672, 0.3391, 0.6132], ["Si", 0.3394, 0.6808, 0.6127], ["Si", 0.3354, 0.1785, 0.6137], ["Si", 0.5013, 0.5108, 0.612], ["Si", 0.67, 0.8408, 0.6115], ["Si", 0.5032, 0.0091, 0.6114], ["Si", 0.6674, 0.3409, 0.6119], ["Si", 0.8314, 0.6685, 0.6116], ["Si", 0.8349, 0.1714, 0.6113], ["C", 0.1658, 0.6717, 0.6009], ["C", 0.3311, 0.0061, 0.5999], ["C", 0.1659, 0.1709, 0.5991], ["C", 0.3331, 0.5079, 0.5989], ["C", 0.5042, 0.8416, 0.5972], ["C", 0.5002, 0.3418, 0.5983], ["C", 0.6675, 0.6726, 0.598], ["C", 0.8341, 0.0047, 0.5976], ["C", 0.6693, 0.1743, 0.5979], ["C", 0.8353, 0.5052, 0.5978], ["C", 0.9975, 0.8363, 0.5981], ["C", 0.0019, 0.3369, 0.5981], ["Si", 0.1663, 0.6675, 0.5572], ["Si", 0.3323, 0.001, 0.5569], ["Si", 0.1666, 0.1674, 0.5565], ["Si", 0.333, 0.5013, 0.5564], ["Si", 0.5008, 0.8345, 0.5557], ["Si", 0.4998, 0.3347, 0.5562], ["Si", 0.6666, 0.6673, 0.5558], ["Si", 0.8333, 0.0006, 0.5557], ["Si", 0.6673, 0.1681, 0.556], ["Si", 0.8339, 0.5008, 0.556], ["Si", 0.9998, 0.8337, 0.5561], ["Si", 0.0005, 0.334, 0.5561], ["C", 0.1667, 0.5, 0.5421], ["C", 0.3333, 0.8333, 0.5421], ["C", 0.1667, 1.0, 0.5421], ["C", 0.3333, 0.3333, 0.5421], ["C", 0.5, 0.6667, 0.5421], ["C", 0.5, 0.1667, 0.5421], ["C", 0.6667, 0.5, 0.5421], ["C", 0.8333, 0.8333, 0.5421], ["C", 0.6667, 1.0, 0.5421], ["C", 0.8333, 0.3333, 0.5421], ["C", 0.0, 0.6667, 0.5421], ["C", 0.0, 0.1667, 0.5421], ["Si", 0.1667, 0.5, 0.4998], ["Si", 0.3333, 0.8333, 0.4998], ["Si", 0.1667, 1.0, 0.4998], ["Si", 0.3333, 0.3333, 0.4998], ["Si", 0.5, 0.6667, 0.4998], ["Si", 0.5, 0.1667, 0.4998], ["Si", 0.6667, 0.5, 0.4998], ["Si", 0.8333, 0.8333, 0.4998], ["Si", 0.6667, 1.0, 0.4998], ["Si", 0.8333, 0.3333, 0.4998], ["Si", 0.0, 0.6667, 0.4998], ["Si", 0.0, 0.1667, 0.4998], ["C", 0.1667, 0.6667, 0.4857], ["C", 0.3333, 0.0, 0.4857], ["C", 0.1667, 0.1667, 0.4857], ["C", 0.3333, 0.5, 0.4857], ["C", 0.5, 0.8333, 0.4857], ["C", 0.5, 0.3333, 0.4857], ["C", 0.6667, 0.6667, 0.4857], ["C", 0.8333, 0.0, 0.4857], ["C", 0.6667, 0.1667, 0.4857], ["C", 0.8333, 0.5, 0.4857], ["C", 0.0, 0.8333, 0.4857], ["C", 0.0, 0.3333, 0.4857], ["Si", 0.1667, 0.6667, 0.4435], ["Si", 0.3333, 0.0, 0.4435], ["Si", 0.1667, 0.1667, 0.4435], ["Si", 0.3333, 0.5, 0.4435], ["Si", 0.5, 0.8333, 0.4435], ["Si", 0.5, 0.3333, 0.4435], ["Si", 0.6667, 0.6667, 0.4435], ["Si", 0.8333, 0.0, 0.4435], ["Si", 0.6667, 0.1667, 0.4435], ["Si", 0.8333, 0.5, 0.4435], ["Si", 0.0, 0.8333, 0.4435], ["Si", 0.0, 0.3333, 0.4435], ["C", 1.0, 0.5, 0.4296], ["C", 0.1667, 0.8333, 0.4296], ["C", 0.0, 0.0, 0.4296], ["C", 0.1667, 0.3333, 0.4296], ["C", 0.3333, 0.6667, 0.4296], ["C", 0.3333, 0.1667, 0.4296], ["C", 0.5, 0.5, 0.4296], ["C", 0.6667, 0.8333, 0.4296], ["C", 0.5, 1.0, 0.4296], ["C", 0.6667, 0.3333, 0.4296], ["C", 0.8333, 0.6667, 0.4296], ["C", 0.8333, 0.1667, 0.4296], ["Si", 1.0, 0.5, 0.3873], ["Si", 0.1667, 0.8333, 0.3873], ["Si", 0.0, 0.0, 0.3873], ["Si", 0.1667, 0.3333, 0.3873], ["Si", 0.3333, 0.6667, 0.3873], ["Si", 0.3333, 0.1667, 0.3873], ["Si", 0.5, 0.5, 0.3873], ["Si", 0.6667, 0.8333, 0.3873], ["Si", 0.5, 1.0, 0.3873], ["Si", 0.6667, 0.3333, 0.3873], ["Si", 0.8333, 0.6667, 0.3873], ["Si", 0.8333, 0.1667, 0.3873], ["C", 0.1667, 0.6667, 0.3732], ["C", 0.3333, 0.0, 0.3732], ["C", 0.1667, 0.1667, 0.3732], ["C", 0.3333, 0.5, 0.3732], ["C", 0.5, 0.8333, 0.3732], ["C", 0.5, 0.3333, 0.3732], ["C", 0.6667, 0.6667, 0.3732], ["C", 0.8333, 0.0, 0.3732], ["C", 0.6667, 0.1667, 0.3732], ["C", 0.8333, 0.5, 0.3732], ["C", 0.0, 0.8333, 0.3732], ["C", 0.0, 0.3333, 0.3732], ["H", 0.1667, 0.6667, 0.3493], ["H", 0.3333, 0.0, 0.3493], ["H", 0.1667, 0.1667, 0.3493], ["H", 0.3333, 0.5, 0.3493], ["H", 0.5, 0.8333, 0.3493], ["H", 0.5, 0.3333, 0.3493], ["H", 0.6667, 0.6667, 0.3493], ["H", 0.8333, 0.0, 0.3493], ["H", 0.6667, 0.1667, 0.3493], ["H", 0.8333, 0.5, 0.3493], ["H", 0.0, 0.8333, 0.3493], ["H", 0.0, 0.3333, 0.3493], ["Si", 0.9951, 0.4963, 0.999], ["Si", 0.1638, 0.8294, 0.9995], ["Si", 0.0013, 0.9964, 0.9998], ["Si", 0.1629, 0.3289, 0.9995], ["Si", 0.3327, 0.663, 0.0011], ["Si", 0.3315, 0.1659, 0.9984], ["Si", 0.5009, 0.5005, 0.0016], ["Si", 0.6667, 0.8333, 0.0015], ["Si", 0.498, 0.9971, 0.9999], ["Si", 0.6628, 0.3313, 0.9997], ["Si", 0.8309, 0.6666, 0.0003], ["Si", 0.8298, 0.1659, 0.9985], ["C", 0.1642, 0.6633, 0.0134], ["C", 0.3319, 0.9992, 0.0128], ["C", 0.1661, 0.1637, 0.0137], ["C", 0.3304, 0.4954, 0.0144], ["C", 0.4986, 0.8323, 0.0146], ["C", 0.4967, 0.3296, 0.0138], ["C", 0.6661, 0.6674, 0.0151], ["C", 0.8361, 0.002, 0.0132], ["C", 0.6644, 0.1646, 0.0139], ["C", 0.8296, 0.4984, 0.0139], ["C", 0.9993, 0.8319, 0.0147], ["C", 0.9971, 0.3306, 0.0134], ["Si", 0.1657, 0.6659, 0.0559], ["Si", 0.3331, 0.0003, 0.0557], ["Si", 0.1668, 0.166, 0.056], ["Si", 0.3324, 0.4989, 0.0564], ["Si", 0.4997, 0.8334, 0.0565], ["Si", 0.4992, 0.3321, 0.0561], ["Si", 0.6668, 0.6669, 0.0567], ["Si", 0.8345, 0.0011, 0.0559], ["Si", 0.6666, 0.1665, 0.056], ["Si", 0.8327, 0.4996, 0.056], ["Si", 1.0, 0.8333, 0.0564], ["Si", 0.9992, 0.3327, 0.0557], ["C", 0.1667, 0.5, 0.0702], ["C", 0.3333, 0.8333, 0.0702], ["C", 0.1667, 1.0, 0.0702], ["C", 0.3333, 0.3333, 0.0702], ["C", 0.5, 0.6667, 0.0702], ["C", 0.5, 0.1667, 0.0702], ["C", 0.6667, 0.5, 0.0702], ["C", 0.8333, 0.8333, 0.0702], ["C", 0.6667, 1.0, 0.0702], ["C", 0.8333, 0.3333, 0.0702], ["C", 0.0, 0.6667, 0.0702], ["C", 0.0, 0.1667, 0.0702], ["Si", 0.1667, 0.5, 0.1125], ["Si", 0.3333, 0.8333, 0.1125], ["Si", 0.1667, 1.0, 0.1125], ["Si", 0.3333, 0.3333, 0.1125], ["Si", 0.5, 0.6667, 0.1125], ["Si", 0.5, 0.1667, 0.1125], ["Si", 0.6667, 0.5, 0.1125], ["Si", 0.8333, 0.8333, 0.1125], ["Si", 0.6667, 1.0, 0.1125], ["Si", 0.8333, 0.3333, 0.1125], ["Si", 0.0, 0.6667, 0.1125], ["Si", 0.0, 0.1667, 0.1125], ["C", 0.1667, 0.6667, 0.1266], ["C", 0.3333, 0.0, 0.1266], ["C", 0.1667, 0.1667, 0.1266], ["C", 0.3333, 0.5, 0.1266], ["C", 0.5, 0.8333, 0.1266], ["C", 0.5, 0.3333, 0.1266], ["C", 0.6667, 0.6667, 0.1266], ["C", 0.8333, 0.0, 0.1266], ["C", 0.6667, 0.1667, 0.1266], ["C", 0.8333, 0.5, 0.1266], ["C", 0.0, 0.8333, 0.1266], ["C", 0.0, 0.3333, 0.1266], ["Si", 0.1667, 0.6667, 0.1688], ["Si", 0.3333, 0.0, 0.1688], ["Si", 0.1667, 0.1667, 0.1688], ["Si", 0.3333, 0.5, 0.1688], ["Si", 0.5, 0.8333, 0.1688], ["Si", 0.5, 0.3333, 0.1688], ["Si", 0.6667, 0.6667, 0.1688], ["Si", 0.8333, 0.0, 0.1688], ["Si", 0.6667, 0.1667, 0.1688], ["Si", 0.8333, 0.5, 0.1688], ["Si", 0.0, 0.8333, 0.1688], ["Si", 0.0, 0.3333, 0.1688], ["C", 1.0, 0.5, 0.1827], ["C", 0.1667, 0.8333, 0.1827], ["C", 0.0, 0.0, 0.1827], ["C", 0.1667, 0.3333, 0.1827], ["C", 0.3333, 0.6667, 0.1827], ["C", 0.3333, 0.1667, 0.1827], ["C", 0.5, 0.5, 0.1827], ["C", 0.6667, 0.8333, 0.1827], ["C", 0.5, 1.0, 0.1827], ["C", 0.6667, 0.3333, 0.1827], ["C", 0.8333, 0.6667, 0.1827], ["C", 0.8333, 0.1667, 0.1827], ["Si", 1.0, 0.5, 0.225], ["Si", 0.1667, 0.8333, 0.225], ["Si", 0.0, 0.0, 0.225], ["Si", 0.1667, 0.3333, 0.225], ["Si", 0.3333, 0.6667, 0.225], ["Si", 0.3333, 0.1667, 0.225], ["Si", 0.5, 0.5, 0.225], ["Si", 0.6667, 0.8333, 0.225], ["Si", 0.5, 1.0, 0.225], ["Si", 0.6667, 0.3333, 0.225], ["Si", 0.8333, 0.6667, 0.225], ["Si", 0.8333, 0.1667, 0.225], ["C", 0.1667, 0.6667, 0.2391], ["C", 0.3333, 0.0, 0.2391], ["C", 0.1667, 0.1667, 0.2391], ["C", 0.3333, 0.5, 0.2391], ["C", 0.5, 0.8333, 0.2391], ["C", 0.5, 0.3333, 0.2391], ["C", 0.6667, 0.6667, 0.2391], ["C", 0.8333, 0.0, 0.2391], ["C", 0.6667, 0.1667, 0.2391], ["C", 0.8333, 0.5, 0.2391], ["C", 0.0, 0.8333, 0.2391], ["C", 0.0, 0.3333, 0.2391], ["H", 0.1667, 0.6667, 0.263], ["H", 0.3333, 0.0, 0.263], ["H", 0.1667, 0.1667, 0.263], ["H", 0.3333, 0.5, 0.263], ["H", 0.5, 0.8333, 0.263], ["H", 0.5, 0.3333, 0.263], ["H", 0.6667, 0.6667, 0.263], ["H", 0.8333, 0.0, 0.263], ["H", 0.6667, 0.1667, 0.263], ["H", 0.8333, 0.5, 0.263], ["H", 0.0, 0.8333, 0.263], ["H", 0.0, 0.3333, 0.263], ["Ti", 0.0898, 0.2003, 0.8695], ["O", 0.3794, 0.563, 0.6953], ["O", 0.2976, 0.2966, 0.709], ["Ti", 0.2338, 0.8601, 0.7256], ["Ti", 0.3514, 0.6074, 0.9273], ["Al", 0.1556, 0.7275, 0.8263], ["O", 0.6758, 0.8543, 0.9656], ["O", 0.1019, 0.9122, 0.7129], ["O", 0.0252, 0.8199, 0.8299], ["O", 0.0691, 0.4498, 0.703], ["Ti", 0.6515, 0.7956, 0.8793], ["O", 0.3105, 0.9426, 0.9095], ["O", 0.6576, 0.5285, 0.9074], ["O", 0.0215, 0.5961, 0.8], ["O", 0.1185, 0.1452, 0.9058], ["O", 0.1503, 0.8271, 0.9634], ["O", 0.1165, 0.7148, 0.865], ["Ti", 0.7499, 0.8253, 0.7851], ["O", 0.9733, 0.4655, 0.6494], ["O", 0.7697, 0.9903, 0.9059], ["Al", 0.4181, 0.8893, 0.6743], ["Ti", 0.6864, 0.3947, 0.8845], ["O", 0.9759, 0.9849, 0.6488], ["Al", 0.8335, 0.556, 0.793], ["O", 0.908, 0.1811, 0.8654], ["O", 0.5438, 0.76, 0.7985], ["Al", 0.9947, 0.8138, 0.9465], ["Al", 0.8204, 0.3366, 0.9458], ["O", 0.7086, 0.9488, 0.7542], ["O", 0.4147, 0.1819, 0.8024], ["Al", 0.749, 0.4886, 0.6749], ["O", 0.5483, 0.6373, 0.8586], ["O", 0.7909, 0.3597, 0.6975], ["Al", 0.3231, 0.0069, 0.7861], ["O", 0.5086, 0.0161, 0.647], ["Al", 0.4664, 0.3874, 0.7282], ["O", 0.6021, 0.9185, 0.8565], ["O", 0.3421, 0.6575, 0.9653], ["O", 0.8064, 0.3665, 0.9079], ["O", 0.6784, 0.8429, 0.6491], ["O", 0.5219, 0.3609, 0.8446], ["Ti", 0.5992, 0.2203, 0.8196], ["Ti", 0.2409, 0.5809, 0.7181], ["O", 0.3759, 0.7196, 0.6488], ["O", 0.3621, 0.444, 0.9181], ["O", 0.9037, 0.6355, 0.6966], ["O", 0.215, 0.5024, 0.7611], ["Al", 0.2464, 0.485, 0.834], ["O", 0.9728, 0.476, 0.9632], ["O", 0.2725, 0.7565, 0.6972], ["O", 0.4247, 0.7288, 0.7449], ["O", 0.4978, 0.9935, 0.9629], ["O", 0.8398, 0.6856, 0.9644], ["Al", 0.1743, 0.7624, 0.9017], ["Al", 0.0557, 0.9788, 0.8106], ["O", 0.6614, 0.1309, 0.7323], ["Al", 0.473, 0.8601, 0.8212], ["O", 0.5286, 0.7685, 0.9145], ["O", 0.1675, 0.1385, 0.835], ["O", 0.7198, 0.6315, 0.8052], ["Al", 0.8389, 0.007, 0.6708], ["Ti", 0.5074, 0.4177, 0.9305], ["O", 0.1521, 0.9832, 0.7786], ["O", 0.6692, 0.3537, 0.6474], ["O", 0.5835, 0.0512, 0.8086], ["Al", 0.3499, 0.2732, 0.8248], ["O", 0.6559, 0.2208, 0.8603], ["Ti", 0.6484, 0.9555, 0.9363], ["O", 0.3018, 0.6685, 0.8289], ["Al", 0.0528, 0.4523, 0.7842], ["Al", 0.9246, 0.3229, 0.6765], ["O", 0.3246, 0.1696, 0.9598], ["Al", 0.9711, 0.9407, 0.7333], ["Ti", 0.5719, 0.2118, 0.7107], ["O", 0.1771, 0.3436, 0.6502], ["O", 0.4942, 0.2557, 0.909], ["Ti", 0.9267, 0.5153, 0.727], ["O", 0.8323, 0.825, 0.8727], ["O", 0.5567, 0.8635, 0.6945], ["O", 0.1333, 0.8403, 0.6509], ["O", 0.8103, 0.1685, 0.9611], ["O", 0.314, 0.8893, 0.815], ["O", 0.5195, 0.5074, 0.9661], ["O", 0.8569, 0.8033, 0.7579], ["Ti", 0.4081, 0.5966, 0.7741], ["O", 0.4198, 0.0212, 0.7009], ["O", 0.3413, 0.2141, 0.6497], ["Ti", 0.445, 0.0847, 0.9294], ["O", 0.8053, 0.5495, 0.8591], ["O", 0.4992, 0.5363, 0.6491], ["O", 0.884, 0.1566, 0.6986], ["O", 0.1133, 0.6682, 0.7394], ["O", 0.1549, 0.3065, 0.9635], ["O", 0.3747, 0.9401, 0.7549], ["Ti", 0.9393, 0.7353, 0.8667], ["Ti", 0.5476, 0.9228, 0.7343], ["O", 0.9932, 0.105, 0.747], ["O", 0.5808, 0.4195, 0.6965], ["O", 0.8446, 0.163, 0.6481], ["O", 0.9277, 0.3473, 0.7553], ["O", 0.0895, 0.3808, 0.8146], ["O", 0.4944, 0.2475, 0.7414], ["O", 0.8208, 0.5328, 0.7538], ["O", 0.6599, 0.324, 0.9628], ["O", 0.0201, 0.993, 0.9616], ["O", 0.2156, 0.6296, 0.9111], ["Al", 0.575, 0.5388, 0.8308], ["O", 0.2237, 0.3826, 0.8662], ["Ti", 0.7218, 0.1014, 0.876], ["Ti", 0.3365, 0.3598, 0.6721], ["Ti", 0.8642, 0.1594, 0.74], ["O", 0.8702, 0.8933, 0.6974], ["O", 0.0131, 0.7736, 0.9093], ["O", 0.6052, 0.0834, 0.9127], ["Ti", 0.9765, 0.8149, 0.6759], ["Al", 0.1567, 0.1659, 0.9438], ["O", 0.8814, 0.9585, 0.8081], ["Al", 0.511, 0.6984, 0.6699], ["O", 0.7419, 0.3724, 0.8035], ["O", 0.4938, 0.5171, 0.7549], ["O", 0.3845, 0.4555, 0.8135], ["O", 0.8241, 0.6617, 0.6488]]}, "structure_after_r2scan": {"lattice_angstrom": [[9.228, 5.328, 0.0], [-9.228, 5.328, 0.0], [0.0, 0.0, 44.757]], "sites_fractional": [["Si", 0.9946, 0.4909, 0.6142], ["Si", 0.161, 0.8333, 0.6138], ["Si", 0.9976, 0.9966, 0.6118], ["Si", 0.1661, 0.333, 0.6131], ["Si", 0.3383, 0.6741, 0.6126], ["Si", 0.3347, 0.1727, 0.6132], ["Si", 0.5002, 0.5038, 0.6117], ["Si", 0.6683, 0.8347, 0.6114], ["Si", 0.5018, 0.0025, 0.6122], ["Si", 0.6663, 0.3345, 0.6115], ["Si", 0.8306, 0.6622, 0.6114], ["Si", 0.834, 0.1651, 0.6112], ["C", 0.1648, 0.6658, 0.6011], ["C", 0.3312, 0.0013, 0.6], ["C", 0.1649, 0.1656, 0.599], ["C", 0.3322, 0.5024, 0.5989], ["C", 0.5027, 0.8363, 0.5974], ["C", 0.4998, 0.3364, 0.598], ["C", 0.6667, 0.6673, 0.5981], ["C", 0.8332, 0.9991, 0.5976], ["C", 0.6678, 0.1679, 0.5982], ["C", 0.8347, 0.4996, 0.5978], ["C", 0.9971, 0.831, 0.598], ["C", 0.0009, 0.3315, 0.5981], ["Si", 0.166, 0.6663, 0.5572], ["Si", 0.3325, 0.0002, 0.5569], ["Si", 0.1662, 0.1664, 0.5565], ["Si", 0.3327, 0.5003, 0.5564], ["Si", 0.5007, 0.8339, 0.5558], ["Si", 0.4997, 0.3339, 0.5561], ["Si", 0.6665, 0.6665, 0.5558], ["Si", 0.8331, 0.9997, 0.5557], ["Si", 0.6669, 0.1668, 0.5561], ["Si", 0.834, 0.5, 0.556], ["Si", 0.9996, 0.8327, 0.556], ["Si", 0.0004, 0.3331, 0.5562], ["C", 0.1667, 0.5, 0.5421], ["C", 0.3333, 0.8333, 0.5421], ["C", 0.1667, 1.0, 0.5421], ["C", 0.3333, 0.3333, 0.5421], ["C", 0.5, 0.6667, 0.5421], ["C", 0.5, 0.1667, 0.5421], ["C", 0.6667, 0.5, 0.5421], ["C", 0.8333, 0.8333, 0.5421], ["C", 0.6667, 1.0, 0.5421], ["C", 0.8333, 0.3333, 0.5421], ["C", 0.0, 0.6667, 0.5421], ["C", 0.0, 0.1667, 0.5421], ["Si", 0.1667, 0.5, 0.4998], ["Si", 0.3333, 0.8333, 0.4998], ["Si", 0.1667, 1.0, 0.4998], ["Si", 0.3333, 0.3333, 0.4998], ["Si", 0.5, 0.6667, 0.4998], ["Si", 0.5, 0.1667, 0.4998], ["Si", 0.6667, 0.5, 0.4998], ["Si", 0.8333, 0.8333, 0.4998], ["Si", 0.6667, 1.0, 0.4998], ["Si", 0.8333, 0.3333, 0.4998], ["Si", 0.0, 0.6667, 0.4998], ["Si", 0.0, 0.1667, 0.4998], ["C", 0.1667, 0.6667, 0.4857], ["C", 0.3333, 0.0, 0.4857], ["C", 0.1667, 0.1667, 0.4857], ["C", 0.3333, 0.5, 0.4857], ["C", 0.5, 0.8333, 0.4857], ["C", 0.5, 0.3333, 0.4857], ["C", 0.6667, 0.6667, 0.4857], ["C", 0.8333, 0.0, 0.4857], ["C", 0.6667, 0.1667, 0.4857], ["C", 0.8333, 0.5, 0.4857], ["C", 0.0, 0.8333, 0.4857], ["C", 0.0, 0.3333, 0.4857], ["Si", 0.1667, 0.6667, 0.4435], ["Si", 0.3333, 0.0, 0.4435], ["Si", 0.1667, 0.1667, 0.4435], ["Si", 0.3333, 0.5, 0.4435], ["Si", 0.5, 0.8333, 0.4435], ["Si", 0.5, 0.3333, 0.4435], ["Si", 0.6667, 0.6667, 0.4435], ["Si", 0.8333, 0.0, 0.4435], ["Si", 0.6667, 0.1667, 0.4435], ["Si", 0.8333, 0.5, 0.4435], ["Si", 0.0, 0.8333, 0.4435], ["Si", 0.0, 0.3333, 0.4435], ["C", 1.0, 0.5, 0.4296], ["C", 0.1667, 0.8333, 0.4296], ["C", 0.0, 0.0, 0.4296], ["C", 0.1667, 0.3333, 0.4296], ["C", 0.3333, 0.6667, 0.4296], ["C", 0.3333, 0.1667, 0.4296], ["C", 0.5, 0.5, 0.4296], ["C", 0.6667, 0.8333, 0.4296], ["C", 0.5, 1.0, 0.4296], ["C", 0.6667, 0.3333, 0.4296], ["C", 0.8333, 0.6667, 0.4296], ["C", 0.8333, 0.1667, 0.4296], ["Si", 1.0, 0.5, 0.3873], ["Si", 0.1667, 0.8333, 0.3873], ["Si", 0.0, 0.0, 0.3873], ["Si", 0.1667, 0.3333, 0.3873], ["Si", 0.3333, 0.6667, 0.3873], ["Si", 0.3333, 0.1667, 0.3873], ["Si", 0.5, 0.5, 0.3873], ["Si", 0.6667, 0.8333, 0.3873], ["Si", 0.5, 1.0, 0.3873], ["Si", 0.6667, 0.3333, 0.3873], ["Si", 0.8333, 0.6667, 0.3873], ["Si", 0.8333, 0.1667, 0.3873], ["C", 0.1667, 0.6667, 0.3732], ["C", 0.3333, 0.0, 0.3732], ["C", 0.1667, 0.1667, 0.3732], ["C", 0.3333, 0.5, 0.3732], ["C", 0.5, 0.8333, 0.3732], ["C", 0.5, 0.3333, 0.3732], ["C", 0.6667, 0.6667, 0.3732], ["C", 0.8333, 0.0, 0.3732], ["C", 0.6667, 0.1667, 0.3732], ["C", 0.8333, 0.5, 0.3732], ["C", 0.0, 0.8333, 0.3732], ["C", 0.0, 0.3333, 0.3732], ["H", 0.1667, 0.6667, 0.3493], ["H", 0.3333, 0.0, 0.3493], ["H", 0.1667, 0.1667, 0.3493], ["H", 0.3333, 0.5, 0.3493], ["H", 0.5, 0.8333, 0.3493], ["H", 0.5, 0.3333, 0.3493], ["H", 0.6667, 0.6667, 0.3493], ["H", 0.8333, 0.0, 0.3493], ["H", 0.6667, 0.1667, 0.3493], ["H", 0.8333, 0.5, 0.3493], ["H", 0.0, 0.8333, 0.3493], ["H", 0.0, 0.3333, 0.3493], ["Si", 0.9975, 0.4988, 0.9991], ["Si", 0.1676, 0.833, 0.9994], ["Si", 0.0043, 0.9989, 0.9989], ["Si", 0.1656, 0.3326, 0.0001], ["Si", 0.3365, 0.6651, 0.0006], ["Si", 0.3335, 0.1658, 0.9994], ["Si", 0.5007, 0.5006, 0.001], ["Si", 0.6689, 0.8337, 0.0018], ["Si", 0.4995, 0.996, 0.0005], ["Si", 0.6647, 0.3333, 0.0005], ["Si", 0.8348, 0.6691, 0.9997], ["Si", 0.8327, 0.1681, 0.9988], ["C", 0.1676, 0.6658, 0.0127], ["C", 0.3343, 0.0001, 0.0133], ["C", 0.1676, 0.1663, 0.0134], ["C", 0.3326, 0.4978, 0.0144], ["C", 0.501, 0.8324, 0.0149], ["C", 0.4986, 0.3319, 0.0139], ["C", 0.6674, 0.6664, 0.0144], ["C", 0.8378, 0.0026, 0.0128], ["C", 0.6652, 0.1654, 0.0137], ["C", 0.8321, 0.5004, 0.0139], ["C", 0.0021, 0.834, 0.0143], ["C", 0.0001, 0.3333, 0.0137], ["Si", 0.1663, 0.6661, 0.0557], ["Si", 0.3334, 0.0002, 0.056], ["Si", 0.1666, 0.1663, 0.056], ["Si", 0.3328, 0.4994, 0.0564], ["Si", 0.4999, 0.8331, 0.0567], ["Si", 0.4996, 0.3327, 0.0563], ["Si", 0.6669, 0.6664, 0.0564], ["Si", 0.8349, 0.0011, 0.0558], ["Si", 0.6664, 0.1664, 0.056], ["Si", 0.8331, 0.5002, 0.056], ["Si", 0.0003, 0.8335, 0.0561], ["Si", 0.9999, 0.3332, 0.0559], ["C", 0.1667, 0.5, 0.0702], ["C", 0.3333, 0.8333, 0.0702], ["C", 0.1667, 1.0, 0.0702], ["C", 0.3333, 0.3333, 0.0702], ["C", 0.5, 0.6667, 0.0702], ["C", 0.5, 0.1667, 0.0702], ["C", 0.6667, 0.5, 0.0702], ["C", 0.8333, 0.8333, 0.0702], ["C", 0.6667, 1.0, 0.0702], ["C", 0.8333, 0.3333, 0.0702], ["C", 0.0, 0.6667, 0.0702], ["C", 0.0, 0.1667, 0.0702], ["Si", 0.1667, 0.5, 0.1125], ["Si", 0.3333, 0.8333, 0.1125], ["Si", 0.1667, 1.0, 0.1125], ["Si", 0.3333, 0.3333, 0.1125], ["Si", 0.5, 0.6667, 0.1125], ["Si", 0.5, 0.1667, 0.1125], ["Si", 0.6667, 0.5, 0.1125], ["Si", 0.8333, 0.8333, 0.1125], ["Si", 0.6667, 1.0, 0.1125], ["Si", 0.8333, 0.3333, 0.1125], ["Si", 0.0, 0.6667, 0.1125], ["Si", 0.0, 0.1667, 0.1125], ["C", 0.1667, 0.6667, 0.1266], ["C", 0.3333, 0.0, 0.1266], ["C", 0.1667, 0.1667, 0.1266], ["C", 0.3333, 0.5, 0.1266], ["C", 0.5, 0.8333, 0.1266], ["C", 0.5, 0.3333, 0.1266], ["C", 0.6667, 0.6667, 0.1266], ["C", 0.8333, 0.0, 0.1266], ["C", 0.6667, 0.1667, 0.1266], ["C", 0.8333, 0.5, 0.1266], ["C", 0.0, 0.8333, 0.1266], ["C", 0.0, 0.3333, 0.1266], ["Si", 0.1667, 0.6667, 0.1688], ["Si", 0.3333, 0.0, 0.1688], ["Si", 0.1667, 0.1667, 0.1688], ["Si", 0.3333, 0.5, 0.1688], ["Si", 0.5, 0.8333, 0.1688], ["Si", 0.5, 0.3333, 0.1688], ["Si", 0.6667, 0.6667, 0.1688], ["Si", 0.8333, 0.0, 0.1688], ["Si", 0.6667, 0.1667, 0.1688], ["Si", 0.8333, 0.5, 0.1688], ["Si", 0.0, 0.8333, 0.1688], ["Si", 0.0, 0.3333, 0.1688], ["C", 1.0, 0.5, 0.1827], ["C", 0.1667, 0.8333, 0.1827], ["C", 0.0, 0.0, 0.1827], ["C", 0.1667, 0.3333, 0.1827], ["C", 0.3333, 0.6667, 0.1827], ["C", 0.3333, 0.1667, 0.1827], ["C", 0.5, 0.5, 0.1827], ["C", 0.6667, 0.8333, 0.1827], ["C", 0.5, 1.0, 0.1827], ["C", 0.6667, 0.3333, 0.1827], ["C", 0.8333, 0.6667, 0.1827], ["C", 0.8333, 0.1667, 0.1827], ["Si", 1.0, 0.5, 0.225], ["Si", 0.1667, 0.8333, 0.225], ["Si", 0.0, 0.0, 0.225], ["Si", 0.1667, 0.3333, 0.225], ["Si", 0.3333, 0.6667, 0.225], ["Si", 0.3333, 0.1667, 0.225], ["Si", 0.5, 0.5, 0.225], ["Si", 0.6667, 0.8333, 0.225], ["Si", 0.5, 1.0, 0.225], ["Si", 0.6667, 0.3333, 0.225], ["Si", 0.8333, 0.6667, 0.225], ["Si", 0.8333, 0.1667, 0.225], ["C", 0.1667, 0.6667, 0.2391], ["C", 0.3333, 0.0, 0.2391], ["C", 0.1667, 0.1667, 0.2391], ["C", 0.3333, 0.5, 0.2391], ["C", 0.5, 0.8333, 0.2391], ["C", 0.5, 0.3333, 0.2391], ["C", 0.6667, 0.6667, 0.2391], ["C", 0.8333, 0.0, 0.2391], ["C", 0.6667, 0.1667, 0.2391], ["C", 0.8333, 0.5, 0.2391], ["C", 0.0, 0.8333, 0.2391], ["C", 0.0, 0.3333, 0.2391], ["H", 0.1667, 0.6667, 0.263], ["H", 0.3333, 0.0, 0.263], ["H", 0.1667, 0.1667, 0.263], ["H", 0.3333, 0.5, 0.263], ["H", 0.5, 0.8333, 0.263], ["H", 0.5, 0.3333, 0.263], ["H", 0.6667, 0.6667, 0.263], ["H", 0.8333, 0.0, 0.263], ["H", 0.6667, 0.1667, 0.263], ["H", 0.8333, 0.5, 0.263], ["H", 0.0, 0.8333, 0.263], ["H", 0.0, 0.3333, 0.263], ["Ti", 0.0778, 0.1484, 0.8699], ["O", 0.3742, 0.544, 0.695], ["O", 0.299, 0.2798, 0.7088], ["Ti", 0.2301, 0.8387, 0.7261], ["Ti", 0.3166, 0.5195, 0.9349], ["Al", 0.1431, 0.6679, 0.8289], ["O", 0.6705, 0.8376, 0.9655], ["O", 0.0906, 0.8822, 0.7132], ["O", 0.0264, 0.7772, 0.8351], ["O", 0.0653, 0.4296, 0.7037], ["Ti", 0.6238, 0.7188, 0.8804], ["O", 0.3002, 0.8646, 0.9081], ["O", 0.6302, 0.471, 0.9083], ["O", 0.0124, 0.5485, 0.8007], ["O", 0.1076, 0.0977, 0.9063], ["O", 0.1632, 0.839, 0.9629], ["O", 0.0898, 0.633, 0.8675], ["Ti", 0.7402, 0.7734, 0.7857], ["O", 0.97, 0.4533, 0.6496], ["O", 0.7261, 0.9078, 0.9064], ["Al", 0.4146, 0.8711, 0.6749], ["Ti", 0.6638, 0.3319, 0.8866], ["O", 0.976, 0.9732, 0.6487], ["Al", 0.8275, 0.5019, 0.7916], ["O", 0.8854, 0.1084, 0.8672], ["O", 0.5351, 0.7126, 0.7991], ["Al", 0.0043, 0.8165, 0.9456], ["Al", 0.8245, 0.3351, 0.9476], ["O", 0.702, 0.9127, 0.7561], ["O", 0.4063, 0.128, 0.8036], ["Al", 0.7466, 0.4682, 0.6752], ["O", 0.5413, 0.5734, 0.8556], ["O", 0.7881, 0.3344, 0.6967], ["Al", 0.3122, 0.9515, 0.7888], ["O", 0.5049, 0.0012, 0.648], ["Al", 0.468, 0.3626, 0.7279], ["O", 0.5757, 0.8447, 0.8575], ["O", 0.3532, 0.6598, 0.9642], ["O", 0.8012, 0.3383, 0.9091], ["O", 0.6756, 0.8335, 0.6491], ["O", 0.5121, 0.3059, 0.8447], ["Ti", 0.5893, 0.1683, 0.8216], ["Ti", 0.2403, 0.5586, 0.72], ["O", 0.3738, 0.7067, 0.649], ["O", 0.3332, 0.3527, 0.9217], ["O", 0.902, 0.6123, 0.6961], ["O", 0.2062, 0.4661, 0.7619], ["Al", 0.225, 0.423, 0.8337], ["O", 0.9762, 0.4843, 0.9631], ["O", 0.271, 0.7352, 0.6984], ["O", 0.4171, 0.6887, 0.7466], ["O", 0.4894, 0.9734, 0.9635], ["O", 0.8481, 0.6906, 0.9638], ["Al", 0.1535, 0.6859, 0.904], ["Al", 0.0497, 0.9285, 0.8133], ["O", 0.6529, 0.0916, 0.7309], ["Al", 0.4588, 0.8008, 0.8228], ["O", 0.4918, 0.6745, 0.9143], ["O", 0.1623, 0.0922, 0.8361], ["O", 0.7267, 0.5857, 0.8052], ["Al", 0.8372, 0.9903, 0.6702], ["Ti", 0.5041, 0.3659, 0.936], ["O", 0.1418, 0.927, 0.7814], ["O", 0.6665, 0.3418, 0.6469], ["O", 0.5722, 0.9972, 0.8119], ["Al", 0.3441, 0.2297, 0.8238], ["O", 0.6472, 0.1676, 0.8627], ["Ti", 0.5853, 0.8599, 0.9339], ["O", 0.2876, 0.6095, 0.8296], ["Al", 0.0429, 0.4036, 0.7846], ["Al", 0.9263, 0.3058, 0.676], ["O", 0.3317, 0.1693, 0.9613], ["Al", 0.9521, 0.9023, 0.7322], ["Ti", 0.5698, 0.1823, 0.7107], ["O", 0.1734, 0.3337, 0.6503], ["O", 0.4871, 0.201, 0.9109], ["Ti", 0.9289, 0.4952, 0.7249], ["O", 0.8132, 0.7622, 0.8746], ["O", 0.5492, 0.8386, 0.6956], ["O", 0.1335, 0.8303, 0.6507], ["O", 0.8235, 0.1819, 0.9627], ["O", 0.3013, 0.8311, 0.817], ["O", 0.5, 0.4957, 0.9644], ["O", 0.8391, 0.76, 0.7557], ["Ti", 0.397, 0.5445, 0.7773], ["O", 0.4047, 0.9996, 0.7008], ["O", 0.3402, 0.2054, 0.6493], ["Ti", 0.4217, 0.0191, 0.9281], ["O", 0.7758, 0.4991, 0.8597], ["O", 0.497, 0.5234, 0.649], ["O", 0.8859, 0.1357, 0.6983], ["O", 0.1118, 0.6444, 0.7398], ["O", 0.1713, 0.3268, 0.9629], ["O", 0.3731, 0.9075, 0.7558], ["Ti", 0.9305, 0.6857, 0.8699], ["Ti", 0.5401, 0.881, 0.737], ["O", 0.9829, 0.0663, 0.7471], ["O", 0.5828, 0.4023, 0.6969], ["O", 0.8452, 0.1518, 0.6479], ["O", 0.9192, 0.3047, 0.7557], ["O", 0.062, 0.3254, 0.8159], ["O", 0.4948, 0.2216, 0.741], ["O", 0.8147, 0.4905, 0.7529], ["O", 0.6618, 0.3321, 0.963], ["O", 0.0317, 0.0008, 0.9613], ["O", 0.1919, 0.5501, 0.9158], ["Al", 0.629, 0.4941, 0.8375], ["O", 0.2031, 0.3331, 0.8678], ["Ti", 0.6987, 0.0286, 0.876], ["Ti", 0.3325, 0.3469, 0.672], ["Ti", 0.8561, 0.1243, 0.7398], ["O", 0.8613, 0.8685, 0.6962], ["O", 0.0114, 0.7328, 0.9108], ["O", 0.5792, 0.0149, 0.9116], ["Ti", 0.9751, 0.7982, 0.6747], ["Al", 0.1803, 0.1817, 0.9414], ["O", 0.8734, 0.901, 0.8093], ["Al", 0.5072, 0.6818, 0.6698], ["O", 0.7293, 0.322, 0.8045], ["O", 0.494, 0.4855, 0.756], ["O", 0.3466, 0.3893, 0.8107], ["O", 0.8243, 0.651, 0.6489]]}, "definitions": "The barrier for holes is the channel's valence edge less the insulator's, and that for electrons is the insulator's conduction edge less the channel's. By our own rule, the glass's valence edge passes over one filled level for every 20 anions, which in oxides usually puts it 0.2 to 0.7 eV under the highest, and with nitrogen can put it further. Its conduction edge passes over up to as many empty levels that are spread over fewer than ten atoms.", "run_times": ["r²SCAN and HSE06 on the channel's crystal (8 atoms): 8 s on 16 vCPUs (Intel Xeon).", "melt, quench and vibrations of the glass with PET-MAD, 6 runs (110 atoms): 818 to 1,363 s each on 4 vCPUs (Intel Xeon).", "r²SCAN relaxation of the glass in the DFT code, 6 runs (110 atoms): 114 to 442 s each on 16 vCPUs (AMD EPYC, Intel Xeon).", "levels of the glass in the DFT code, once with HSE06 and twice with dielectric-dependent PBE0, 6 runs (110 atoms): 258 to 387 s each on 16 vCPUs (AMD EPYC, Intel Xeon).", "melt and quench of the insulator on the channel with PET-MAD, 10 runs (290 atoms): 735 to 1,549 s each on 16 vCPUs (AMD EPYC, Intel Xeon).", "r²SCAN relaxation of the stack in the DFT code, 10 runs (386 atoms): 196 to 386 s each on 16 vCPUs (AMD EPYC)."]}